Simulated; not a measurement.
{"formula": "FeNiIr", "space_group": "Imm2", "property": "magnetic ground state among collinear orders", "method": {"name": "r²SCAN", "program": "dft", "known_error": "On metals of V to Ni other than oxides and halides in our tests, it told rightly whether a magnet has a net moment or is an antiferromagnet in 82 of 96, made strong magnets' net moments 14% too large on average, and gave moments to 13 of 22 that have no magnetic order. Its competing phases and elements may have used any of our builds. Put on one zero, their energies agreed within 0.13 meV per atom in nine of ten, but about one magnetic run in fifty ended in another state."}, "notes": ["The moments are spins alone, and a site's is that within a sphere whose radius is about 0.4 of its atom's shortest bond.", "The values with spin–orbit coupling rest on a further run, with no atom moved and the spins started along c. All the others leave it out.", "r²SCAN puts the magnetic metals Cr, Fe and Co too low in energy beside many of their compounds, so one that has been made can seem unstable, most of all where that element is among its competing phases.", "Plain r²SCAN's moments in the antiferromagnetic metals that we tested were about right where the measured ones are large, but 1 to 2 μB too high where those are about 2 μB or less. Plain r²SCAN also gives moments, small or large, to many metals that have no magnetic order."], "caution": "Some of these results are doubtful; see the notes after them.", "structure": {"cell": {"a": 2.682, "b": 3.562, "c": 7.774}, "sites": [["Fe", "2a", 0, 0, 0], ["Ni", "2a", 0, 0, 0.3328], ["Ir", "2a", 0, 0, 0.6658]], "relaxed_in": "r²SCAN", "starting_structure": "a calculated one from the Alexandria database"}, "values": {"magnetic_order": "antiferromagnetic", "kind_of_order_is_decided_in_this_method": true, "net_moment_μB_per_formula_unit": 0.0, "site_moments_μB": {"Fe": [3.02, -3.02], "Ni": [0.54, -0.54, 0.46, -0.46], "Ir": [0.43, -0.43, 0.03, -0.03]}, "with_spin_orbit": {"sizes_of_spin_moments_μB": {"Fe": 3.01, "Ni": {"from": 0.39, "to": 0.5}, "Ir": {"from": 0.04, "to": 0.37}}}, "without_it_on_the_same_k_points": {"sizes_of_spin_moments_μB": {"Fe": 3.02, "Ni": 0.5, "Ir": {"from": 0.03, "to": 0.43}}}, "list_of_orders": [{"order": "the ground state's order (spins opposed in half of the Fe–Fe pairs at 2.65 Å, none at 3.61 Å, half at 4.47 Å and 1/4 at 4.52 Å)", "energy_meV_per_magnetic_atom": -8.8}, {"order": "parallel spins", "energy_meV_per_magnetic_atom": 0}, {"order": "spins opposed in half of the Fe–Fe pairs at 2.65 Å, none at 3.61 Å, half at 4.47 Å and 3/4 at 4.52 Å", "energy_meV_per_magnetic_atom": 2.0}, {"order": "spins opposed in none of the Fe–Fe pairs at 2.65 Å, none at 3.61 Å, none at 4.47 Å and all at 4.52 Å", "energy_meV_per_magnetic_atom": 3.4}, {"order": "spins opposed in all of the Fe–Fe pairs at 2.65 Å, none at 3.61 Å, all at 4.47 Å and half at 4.52 Å", "energy_meV_per_magnetic_atom": 3.7}]}, "ground_state": {"method": "r²SCAN", "program": "dft", "energy_above_hull_meV_per_atom": 118}, "notes_on_the_results": {"notes": ["By their coarse meshes of k-points, the list's energies can be several meV off.", "Spins are parallel out to 2.58 Å, and opposed in half of the Fe–Fe pairs at 2.68 Å and in none at 3.56 Å. That leaves out the Ni atoms with smaller moments.", "This is the lowest state found from ten collinear starts. The list's distances and energies, per magnetic atom, are from rougher runs with fewer k-points, on the structure relaxed from parallel spins. With the two compared states relaxed and with the full k-points, this state lies 18.6 meV per magnetic atom below parallel spins. The list leaves out further states, from +30 up. The atoms that count as magnetic here are all of the Fe and half of the Ni.", "By our own fit to the orders' energies, the couplings compete. So a non-collinear order, which this search leaves out, may be lower.", "In its magnetic order, a distortion strains the crystal by up to 0.2% and shifts atoms by up to 0.03 Å, which is averaged out in the structure that is given."]}}